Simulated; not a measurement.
{"formula": "TiVO4", "space_group": "Pmn2_1", "property": "piezoelectric response", "method": {"name": "r²SCAN+U (U = 1.4 eV on Ti and 1 eV on V), from the Berry phases and stresses of strained cells, the Born charges and the vibrations at Γ, at 0 K, with those charges from Berry phases, and with the electronic permittivity in HSE06, in its magnetic order", "program": "dft", "known_error": "In our tests of r²SCAN on three crystals like wurtzite, d₃₃ was 2 to 20% from the measured one, and a soft crystal's coefficients, or those whose electrons' and atoms' parts largely cancel, can be much further off; none of those tests was on a magnet."}, "notes": ["Perturbation theory here doesn't take r²SCAN with spin, so the electronic permittivity, on which k² and g rest in part, is HSE06's. In our tests HSE06's electronic permittivity was 5% below the measured one in MnO, and 7 to 25% below PBEsol+U's in four oxides.", "The coefficients are the independent ones of one domain, in Voigt's notation, with x along a and y in the plane of a and b. e is for a held strain, and d for a free crystal. Both change sign in the inverted crystal.", "The remaining notes are on the crystal's structure and ground state.", "r²SCAN+U can choose the wrong magnetic order, or give one to a crystal that really has none.", "A U can give moments to a compound with one d electron that really has none, as it does the metal SrVO₃, and VO₂, whose ions really pair."], "caution": "The crystal's structure or ground state is in some doubt; see the notes after the results.", "structure": {"cell": {"a": 3.829, "b": 3.695, "c": 9.579}, "sites": [["Ti", "2a", 0, 0.2391, 0], ["V", "2a", 0, 0.7019, 0.263], ["O", "2a", 0, 0.2452, 0.2231], ["O", "2a", 0, 0.2488, 0.8012], ["O", "2a", 0, 0.7435, 0.0525], ["O", "2a", 0, 0.7502, 0.4612]], "relaxed_in": "r²SCAN+U (U = 1.4 eV on Ti and 1 eV on V)", "starting_structure": "a calculated one from the Alexandria database"}, "values": {"largest_longitudinal_e_C_per_m2": 0.82, "largest_longitudinal_d_pC_per_N": 7.7, "largest_shear_d_pC_per_N": 18.8, "size_of_hydrostatic_d_pC_per_N": 1.7, "largest_longitudinal_g_mV_m_per_N": 32.8, "largest_thickness_coupling_k2_percent": 1.3, "largest_shear_thickness_coupling_k2_percent": 4.9, "largest_clamped_film_e31f_C_per_m2": 0.88, "largest_harvesting_figure_GPa": 3.3, "e_C_per_m2": {"e15": -0.68, "e24": -0.02, "e31": -0.74, "e32": -0.51, "e33": -0.06}, "d_pC_per_N": {"d15": -18.8, "d24": -0.3, "d31": -2.3, "d32": -1.7, "d33": 2.3}, "elastic_constants_GPa": {"C11": 334, "C12": 120, "C13": 107, "C22": 343, "C23": 153, "C33": 196, "C44": 70.9, "C55": 36.3, "C66": 62.4}}, "ground_state": {"method": "r²SCAN+U", "program": "dft", "energy_above_hull_meV_per_atom": 28, "magnetic_order": "ferromagnetic", "kind_of_order_is_decided_in_this_method": false}, "notes_on_the_results": {"notes": ["The longitudinal e is largest in size along (x, y, z) = (0.81, 0.00, 0.58), at −0.82 C/m². Of that, +0.07 comes from the electrons with the atoms held, and −0.89 from the atoms' shifts, to which the vibration at 174 cm⁻¹ (55% Ti, 29% V and 15% O, by kinetic energy) gives −0.98.", "A plate's most nearly longitudinal thickness vibration has a coupling k² of up to 1.3%, with the plate's normal along (x, y, z) = (0.70, 0.00, 0.71). Along it, the static permittivity with the cell held is 23.9, and the stiffness against stretching is 222 GPa. A shear thickness vibration's k² is up to 4.9%, with the normal along a. Its motion is along (x, y, z) = (0.00, 0.00, 1.00), with an e of 0.68 C/m² in size and a stiffness at zero field of 36.3 GPa. The static permittivity along that normal is 28.3.", "In a film that its substrate holds in the plane, the transverse coefficient e₃₁,f, which is the charge on its faces for a stretch in the plane, is up to 0.88 C/m² in size, with the film's normal along (x, y, z) = (0.87, 0.00, 0.48). With that normal, e₃₁,f is +0.88 C/m² for a stretch along (x, y, z) = (−0.48, 0.00, 0.87), against +0.32 for one across that. Of the +0.88, −0.08 comes from the electrons with the atoms held, and +0.96 from the atoms' shifts, to which the vibration at 174 cm⁻¹ (55% Ti, 29% V and 15% O, by kinetic energy) gives +1.61. The harvesting figure e₃₁,f²/ε is up to 3.3 GPa, with the normal along (x, y, z) = (0.86, 0.00, 0.51), where the film's relative permittivity is 26.4.", "In size, the largest longitudinal d is 7.7 pC/N, along (x, y, z) = (0.84, 0.00, 0.55). The largest voltage coefficient g of a plate with electrodes on its faces, which is d over the free crystal's permittivity, both along its normal, is 32.8 mV m/N, along (x, y, z) = (0.81, 0.00, 0.59). The largest shear coefficient of any cut is 18.8 pC/N in size, with the field along a, and the shear in a plane that contains the field. The hydrostatic coefficient, which is the polarisation that an equal pressure on all sides gives, is 1.7 pC/N in size. For a field along the polar axis, in whichever sense gives the larger result, the least of the three principal strain coefficients is −2.3 pC/N.", "For comparison, the crystal was relaxed again and calculated wholly in PBEsol, with a U of 2.4 eV on V. Its volume there is 0.9% smaller. Its gap on the k-mesh is then 0.86 eV. That gives a largest longitudinal e of 0.98 C/m² and d of 10.3 pC/N. That relaxation, and any run in PBEsol with phonons or Berry phases, count in this record's times, but not in its values.", "The remaining notes are on the crystal's structure and ground state.", "Another structure of this formula, one from Alexandria in space group C2/m, lies 23 meV per atom below the crystal.", "The magnetic order is undecided, since the lowest states are too close to rank with confidence.", "The gap depends on the order: in r²SCAN+U and on the same k-points, another state, with opposed spins and no net moment, has a gap that is 0.06 eV wider."]}, "run_times": {"this_property": ["r²SCAN+U finite-difference Γ-point phonons with their ground state (12 atoms, 168 k-points, spin-polarised): 8.0 min on 16 vCPUs (AMD EPYC).", "r²SCAN+U single point with Berry-phase polarisation, 32 runs (12 atoms, spin-polarised): from 40 s (324 k-points) to 1.9 min (400 k-points) on 16 vCPUs (AMD EPYC), summing to 41 min.", "HSE06 single point (12 atoms, 60 k-points, spin-polarised): 3.0 min on 16 vCPUs (AMD EPYC).", "HSE06 DFPT permittivity and Born charges with their ground state (12 atoms, 60 k-points, spin-polarised): 15 min on 32 vCPUs (AMD EPYC).", "PBEsol+U single point, 6 runs (12 atoms, spin-polarised): from 10 s (40 k-points, light settings) to 36 s (288 k-points) on 4 vCPUs (AMD EPYC), summing to 1.9 min.", "PBEsol+U search for the lowest filling of the orbitals, 2 runs (12 atoms, 18 k-points, spin-polarised, light settings): 6 to 25 s each on 4 vCPUs (AMD EPYC).", "PBEsol+U relaxation (12 atoms, 128 k-points, spin-polarised, 7 steps): 18 s on 16 vCPUs (AMD EPYC).", "PBEsol+U single point with band energies (12 atoms, 288 k-points, bands at 160 k-points, spin-polarised): 21 s on 16 vCPUs (AMD EPYC).", "PBEsol+U single point with band energies, 2 runs (12 atoms, 288 k-points, spin-polarised): 31 s (bands at 17 k-points) and 35 s (bands at 37 k-points) on 4 vCPUs (AMD EPYC).", "PBEsol+U DFPT Γ-point phonons, permittivity and Born charges with their ground state (12 atoms, 160 k-points, 320-point k-mesh for the field's response in a reduced basis, 480-point k-mesh for the sum of the electric susceptibility, spin-polarised): 5.5 min on 16 vCPUs (AMD EPYC).", "PBEsol+U single point with Berry-phase polarisation (12 atoms, 324 k-points, spin-polarised): 82 s on 4 vCPUs (AMD EPYC).", "PBEsol+U single point with Berry-phase polarisation, 6 runs (12 atoms, 324 k-points, spin-polarised): 32 to 51 s each on 16 vCPUs (AMD EPYC), summing to 4.2 min.", "Together these used 25 vCPU-hours."]}}